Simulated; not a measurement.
{"formula": "WSe2", "space_group": "P6_3/mmc", "property": "point defect", "of": {"defect": "interstitial P"}, "method": {"name": "HSE06 supercell at one k-point, with the atoms relaxed from where r²SCAN+rVV10 left them after a search in PBEsol, and corrected for its size, with r²SCAN+rVV10's changes of energy in a larger supercell of 114 atoms", "program": "VASP 6.6.1, with our DFT code for the band gap and the permittivities, and pydefect 0.10.1 for the correction", "known_error": "This sort of defect wasn't checked systematically, but donors' levels deeper than 0.1 eV were 0.3 eV from measured ones on average, and anion vacancies' 0.5 eV; those tests had no larger supercell and no relaxation in the hybrid. This method failed a later check on impurities of many sorts, though it would have passed without the cases in Ge. It missed 11 of 52 measured levels, and we allowed at most a fifth. With each missed one put at a band edge, it was off by 17% of the gap on average, and a guess of mid-gap by 24%. That leaves out 54 more, which it hadn't settled or hadn't been run for. Of the 33 in hosts other than Ge it missed 2, and was off by 9%, against that guess's 24%."}, "notes": ["Charges from +1 to −3 were calculated, in a supercell of 54 atoms whose images lie 9.9 Å apart. There, at one mean-value k-point, away from Γ, VASP relaxed 20 defect structures with PBEsol, and then, with r²SCAN+rVV10, the best at each charge that the defect held. A relaxation stops, often at its first step in the second functional, once it is predicted to gain under 4 meV more in the first or 8 meV in the second, and that gain is counted. One that runs out of steps may have up to 50 meV left. The size correction (after Kumagai and Oba) uses a static permittivity of 6.4 to 14.6 by axis.", "Each charge's spin was chosen at a k-point that splits degenerate levels, and in PBEsol unless another came close there, so a higher one may be the true one. Only its likeliest places were calculated, so a lower one may have been missed. Only the nearest neighbours are listed, so longer bonds may be left out.", "The remaining notes are on the crystal's structure and ground state.", "The gap in r²SCAN+rVV10 is typically 20 to 30% too narrow, by our tests."], "caution": "Some of these results are doubtful; see the notes after them.", "structure": {"cell": {"a": 3.3, "c": 13.149}, "sites": [["W", "2c", "1/3", "2/3", 0.25], ["Se", "4f", "1/3", "2/3", 0.6233]], "relaxed_in": "r²SCAN+rVV10", "starting_structure": "a measured one from the Crystallography Open Database"}, "values": {"host_band_gap_eV": 1.52, "stable_charges": [0, -1], "transition_levels": [{"charges": "0/-1", "above_valence_band_eV": 0.42, "below_conduction_band_eV": 1.1}], "capture_of_a_carrier": {"charge_before": 0, "captures": "electron", "zero_phonon_line_eV": 1.1, "relaxation_energy_eV": 0.07, "mean_phonon_energy_meV": null, "huang_rhys_factor": null, "classical_barrier_to_nonradiative_capture_eV": null, "emission_peak_if_radiative_eV": 1.03, "emission_width_at_300_K_eV": 0.15}}, "ground_state": {"method": "r²SCAN+rVV10", "program": "our DFT code", "energy_above_hull_meV_per_atom": 0, "magnetic_order": "none"}, "notes_on_the_results": {"notes": ["VASP then relaxed the perfect cell and five of the defect's structures in HSE06, on the same lattice but without dispersion forces. The perfect cell's atoms moved by up to 0.02 Å, which gained 0.13 eV, and the defect's structures were given the same moves beforehand. The valence-band top is the perfect cell's highest level, moved by r²SCAN's step from its k-point to the true top. The gap of 1.52 eV is HSE06's by our DFT code on r²SCAN's structure, plus the 0.02 eV by which relaxing widened it at the cell's k-point. These values leave out spin–orbit coupling, which narrows the ground state's gap by 0.08 eV.", "With r²SCAN+rVV10, VASP also relaxed the states that are stable or nearly so in a larger supercell, of 114 atoms whose images lie 14.4 Å apart, and corrected them likewise. That changed their energies by −0.02 eV at +1, −0.05 eV at 0 and −0.04 eV at −1. HSE06 wasn't run in that cell, and its energies at those charges are given the same changes.", "As the Fermi level rises through the gap, the defect's charge goes from 0 to −1. (0/−1) lies 0.42 eV above the valence-band top and 1.10 eV below the conduction-band bottom. No positive state was found to be stable in the gap (though the crossing (+1/0) lies only 0.09 eV inside the valence band).", "Counting from the valence-band top, the study from r²SCAN+rVV10's energies, in HSE06's gap of 1.50 eV on r²SCAN's structure, has (+1/0) at 0.03 eV; (0/−1) at 0.23 eV.", "At a charge of −1, it has 1 Se at 2.05 Å and 3 W at 2.36 Å, and one Se atom has moved 1.3 Å away from it. At a charge of 0, with one unpaired electron and 59% of the atoms' spin on one Se and one W, it has 1 Se at 2.08 Å and 3 W at 2.33 to 2.37 Å, and one Se atom has moved 1.3 Å away from it.", "At a charge of +1 it can rearrange, but the best such structure that was found misses being stable by 0.09 eV where it comes nearest: it has 1 Se at 2.07 Å and 3 W at 2.29 to 2.45 Å, and one Se atom has moved 1.2 Å away from it.", "The defect's own relaxation in HSE06 gained 0.01 eV at +1, 0.01 eV at 0, 0.01 eV at −1, 0.01 eV at −2 and 0.02 eV at −3.", "At a charge of 0 the defect can capture an electron from the conduction-band bottom, which frees 1.10 eV. The atoms then move, by 2.7 amu^½ Å in mass-weighted distance, and give 0.07 eV to phonons, so the emission peaks at 1.03 eV. They relax too little within the cell for the phonons' energy to be told from noise, but by a classical estimate the band is 0.15 eV wide at half its height at 300 K. As it came, that energy is 31 meV, for a Huang–Rhys factor of 2.4, which is only for information. The two states' parabolas cross 3.6 eV up, which is the classical barrier to capture without light. Any error in HSE06's gap passes into these energies. With so little relaxation the barrier can't be told from noise either. In our one test, HSE06 put the emission of C in GaN 0.6 eV too low.", "At a charge of −1 at least one starting structure didn't settle, or rearranged the whole cell, and is left out.", "The functionals r²SCAN+rVV10, HSE06 and DD-RSH-CAM agree that this defect can turn negative (an acceptor level), but not on whether it can also turn positive (a donor level): in r²SCAN+rVV10 it is stable at a charge of +1, 0 and −1; in HSE06 and DD-RSH-CAM at 0 and −1. A level counts here however deep it is, and needn't dope the crystal. The one level that can be compared is (0/−1): r²SCAN+rVV10, HSE06 and DD-RSH-CAM put it 15%, 28% and 30% of the way up their gaps, and differ by 15% of the gap. These results aren't independent: each hybrid starts from r²SCAN+rVV10's structures and spins and tries no other charge, and r²SCAN+rVV10 takes HSE06's band edges.", "Across a series of dopants between the atoms in this crystal, r²SCAN+rVV10, HSE06 and DD-RSH-CAM mostly agree on the trend of the levels that all three give as values. Among 8 dopants, 18 pairs of those levels have the same charges and lie at least 5% of the gap apart in some functional, and all three put 17 of these pairs in the same order. That leaves out any level that one of them doesn't settle, on which they may agree less. On whether a dopant can turn positive, negative, both or neither anywhere in the gap, they agree for 10 of the 11 whose stable charges all three give."]}, "run_times": {"this_property": ["Our DFT code, r²SCAN single point, 2 runs (6 atoms): 4 s (363 k-points) and 6 s (98 k-points) on 4 vCPUs.", "Our DFT code, r²SCAN single point with band energies, 3 runs (6 atoms): from 4 s (98 k-points, bands at 27 k-points) to 15 s (243 k-points, bands at 4 k-points) on 4 vCPUs, summing to 28 s.", "Our DFT code, HSE06 single point with band energies (6 atoms, 128 k-points, bands at 3 k-points): 21 s on 16 vCPUs (AMD EPYC).", "Our DFT code, r²SCAN DFPT Γ-point phonons, permittivity and Born charges with their ground state (6 atoms, 128 k-points, further k-points of its own for the field's response): 44 s on 4 vCPUs (AMD EPYC 9R45).", "pydefect, finite-size charge corrections, 30 runs: 2 to 4 s each on 4 vCPUs, summing to 77 s.", "Its runs, timed or not, include those on the perfect crystal, and the semilocal search for the defect's structures."]}}